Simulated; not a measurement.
{"material": "amorphous AlNbO₄ on monolayer WSe₂", "family": "amorphous insulators on monolayer channels", "design": {"channel": "WSe2", "host": "Nb", "guest": "Al", "share": 0.5, "nitrogen": 0}, "what": "one periodic stack of amorphous AlNbO₄ and monolayer WSe₂, with two interfaces", "formula": "Al21Nb21W12H8O88Se24", "method": "A stack is periodic, with one perfect trigonal prismatic sheet of 12 formula units between the two faces of a film of the insulator. The film was melted and quenched alone by the learned potential PET-MAD, with every mass set to 25 u, and four hydrogens on each face, which extra anions balance (two H₂O in an oxide). Restraints kept it within 21 Å, the anions apart, and each hydrogen on an anion near its face. That potential, with D3's dispersion, laid the sheet on the film and set the stack's height. Then r²SCAN+rVV10 relaxed its atoms for up to about eight steps at Γ, and r²SCAN at one other k-point lined up the sheet and the film's middle by the potentials at their atoms. The insulator's edges are medians over 6 cells of the glass alone, which PET-MAD quenched and r²SCAN relaxed. They are from PBE0 with 1/ε∞ of exact exchange, in one snapshot of PET-MAD's zero-point and 300 K vibrations. The sheet is cut from the 2H crystal, as r²SCAN+rVV10 relaxes that. Its edges are the free sheet's in HSE06, each moved as spin–orbit coupling moves r²SCAN's. The code is our DFT code, but for the crystal, the spin–orbit shifts and the glass's ε∞, which are VASP's.", "check_against_measurements": {"summary": "This method failed its check, against 20 barriers for holes by photoemission on MoS₂ and WS₂ of one or more layers. A change of insulator was 1.31 eV off (root mean square), where 0.5 was allowed and predicting no change gives 1.28. The values were 1.0 eV off, and the worst, one each of TiO₂ and ZnO, 2.5 eV. Three changes of channel on silica were 0.95 eV off, against 0.57. Six conduction edges by internal photoemission were from 0.4 eV too low to 1.4 eV too high. These figures are from before hydrogen was tethered to the anions in the melt. The channel's gap, which the barrier for electrons subtracts, is unchecked, as are the density, the permittivity and the bonds.", "properties": {}}, "caveats": ["The barriers rest on the dipoles of the film's faces, which the potential and the assumed amount of hydrogen set, and the standard errors leave that out. The potential feels no long-range field, and nothing keeps a film unpolarised. So a stack's barriers are for the film's middle, between faces whose own can differ by 2 eV. An insulator that is grown on a sheet may meet it quite differently, and its screening of the sheet's gap isn't included.", "A stack has a gap if r²SCAN gives it over 0.3 eV at its one k-point. The others are averaged in, and the mean is unsound if they are the majority.", "By our own rule, a cell is partly crystallised if its cations' strongest Bragg peak is over half a perfect crystal's. Glassy ones have 0.15 to 0.4 of it, and some lie between.", "The hybrid's gaps of these glasses can miss those of real films by about 2 eV either way. Silica's is 9.9 eV against a measured 8.9 (Afanas'ev and Stesmans, 2000).", "The quick quench leaves defects in some films, such as molecules of water, or silicon with under four anions."], "this_stack": {"electron_barrier_ev": -0.073, "hole_barrier_ev": 4.179, "r2scan_gap_at_one_k_point_ev": 1.273}, "mean_of_all_stacks": {"electron_barrier_ev": 0.143, "hole_barrier_ev": 3.961, "percent_with_a_gap": 93.75}, "partly_crystallised": false, "strongest_bragg_peak_of_the_cations": 0.248, "closest_pair_across_without_hydrogen": {"atoms": "Se–O", "angstrom": 2.99}, "hydrogens_on_no_anion": 0, "oxygens_with_two_or_more_hydrogens": 1, "quench_ps": 14.1, "structure_from_learned_potential": {"lattice_angstrom": [[11.424, 0.0, 0.0], [-5.712, 9.894, 0.0], [0.0, 0.0, 26.716]], "sites_fractional": [["W", 0.1647, 0.6753, 0.0574], ["Se", 0.8322, 0.3425, 0.9954], ["Se", 0.8325, 0.3429, 0.1197], ["W", 0.3298, 0.0079, 0.0576], ["Se", 0.9984, 0.6752, 0.9949], ["Se", 0.9982, 0.6758, 0.1196], ["W", 0.1641, 0.1752, 0.057], ["Se", 0.8314, 0.8422, 0.9947], ["Se", 0.8318, 0.8423, 0.1194], ["W", 0.3321, 0.5092, 0.0574], ["Se", 0.9981, 0.1756, 0.9944], ["Se", 0.9983, 0.1756, 0.1191], ["W", 0.4987, 0.842, 0.0576], ["Se", 0.1657, 0.5092, 0.995], ["Se", 0.1652, 0.5089, 0.1196], ["W", 0.4983, 0.3436, 0.0574], ["Se", 0.1648, 0.0085, 0.9948], ["Se", 0.1636, 0.0088, 0.1196], ["W", 0.6649, 0.675, 0.0572], ["Se", 0.3317, 0.3425, 0.9949], ["Se", 0.3305, 0.3419, 0.1195], ["W", 0.8325, 0.0093, 0.0572], ["Se", 0.4988, 0.6758, 0.9953], ["Se", 0.4986, 0.6754, 0.1196], ["W", 0.6659, 0.1763, 0.0577], ["Se", 0.332, 0.8425, 0.9954], ["Se", 0.3314, 0.8419, 0.1196], ["W", 0.8315, 0.5094, 0.0573], ["Se", 0.4975, 0.175, 0.996], ["Se", 0.4978, 0.1762, 0.1187], ["W", 0.9979, 0.842, 0.057], ["Se", 0.6651, 0.5086, 0.9948], ["Se", 0.6651, 0.5093, 0.1197], ["W", 0.9991, 0.3422, 0.0572], ["Se", 0.6659, 0.0106, 0.996], ["Se", 0.6655, 0.0091, 0.1197], ["O", 0.2808, 0.0649, 0.362], ["O", 0.3125, 0.2825, 0.5595], ["O", 0.7355, 0.0915, 0.2587], ["Nb", 0.7525, 0.1299, 0.7408], ["O", 0.4319, 0.7335, 0.6466], ["Al", 0.7921, 0.2131, 0.5041], ["Al", 0.7692, 0.9916, 0.4686], ["O", 0.4676, 0.563, 0.7234], ["Nb", 0.3111, 0.5322, 0.6771], ["Nb", 0.9025, 0.8661, 0.8353], ["Al", 0.0631, 0.2685, 0.4425], ["O", 0.904, 0.179, 0.47], ["O", 0.7584, 0.4877, 0.7684], ["O", 0.5036, 0.9796, 0.8255], ["O", 0.6112, 0.8713, 0.324], ["O", 0.0159, 0.5031, 0.8068], ["O", 0.0627, 0.1299, 0.6002], ["O", 0.7779, 0.2192, 0.6737], ["Al", 0.5001, 0.2924, 0.676], ["Nb", 0.3912, 0.9694, 0.386], ["O", 0.1826, 0.583, 0.6447], ["Nb", 0.5659, 0.9536, 0.2766], ["O", 0.5145, 0.5053, 0.8079], ["O", 0.8357, 0.2437, 0.5668], ["Al", 0.3006, 0.2639, 0.4932], ["O", 0.1067, 0.4264, 0.4127], ["Nb", 0.8481, 0.8709, 0.7036], ["O", 0.6482, 0.0441, 0.487], ["O", 0.9729, 0.3036, 0.3166], ["O", 0.0232, 0.1908, 0.2291], ["O", 0.9757, 0.8725, 0.3819], ["O", 0.4532, 0.157, 0.8094], ["O", 0.473, 0.538, 0.4685], ["O", 0.9453, 0.935, 0.7714], ["O", 0.1428, 0.0985, 0.4936], ["O", 0.771, 0.6874, 0.4974], ["O", 0.4619, 0.7218, 0.801], ["O", 0.0249, 0.9896, 0.8731], ["O", 0.7061, 0.767, 0.6514], ["O", 0.209, 0.2835, 0.3107], ["O", 0.3466, 0.2175, 0.643], ["Nb", 0.4346, 0.1983, 0.5753], ["Al", 0.3351, 0.1785, 0.7744], ["O", 0.085, 0.1651, 0.3975], ["O", 0.246, 0.8555, 0.661], ["Al", 0.5924, 0.8038, 0.6159], ["O", 0.7913, 0.9637, 0.4036], ["Nb", 0.9007, 0.6816, 0.5366], ["O", 0.7243, 0.8152, 0.858], ["O", 0.7246, 0.9894, 0.7901], ["O", 0.4589, 0.3073, 0.7368], ["O", 0.9541, 0.0498, 0.3083], ["Nb", 0.0679, 0.3632, 0.7998], ["O", 0.0703, 0.8024, 0.477], ["O", 0.9306, 0.7082, 0.8375], ["Nb", 0.0199, 0.0235, 0.5445], ["Al", 0.1472, 0.8823, 0.7058], ["O", 0.3577, 0.2905, 0.4287], ["O", 0.3001, 0.0217, 0.5664], ["Nb", 0.4505, 0.8404, 0.4897], ["O", 0.5767, 0.4151, 0.5748], ["O", 0.6256, 0.4703, 0.6756], ["O", 0.4384, 0.2255, 0.5011], ["O", 0.9544, 0.2536, 0.7499], ["Nb", 0.1494, 0.4177, 0.3408], ["O", 0.1992, 0.3568, 0.6585], ["O", 0.5793, 0.1629, 0.549], ["Al", 0.3874, 0.5502, 0.7851], ["Al", 0.228, 0.2574, 0.6171], ["O", 0.0182, 0.9069, 0.6799], ["O", 0.0376, 0.8716, 0.5591], ["O", 0.6536, 0.979, 0.6113], ["Nb", 0.2957, 0.2316, 0.3645], ["O", 0.345, 0.9261, 0.4791], ["O", 0.3342, 0.4768, 0.3846], ["Nb", 0.2757, 0.7516, 0.6163], ["O", 0.2068, 0.0681, 0.2568], ["O", 0.8906, 0.5321, 0.5072], ["O", 0.2061, 0.8085, 0.3846], ["O", 0.4712, 0.3652, 0.3442], ["Al", 0.5969, 0.1651, 0.8373], ["O", 0.4792, 0.0685, 0.2322], ["Nb", 0.6078, 0.522, 0.7505], ["Al", 0.2947, 0.507, 0.4473], ["O", 0.6449, 0.2205, 0.8968], ["Al", 0.6098, 0.6749, 0.5006], ["Al", 0.5534, 0.1739, 0.4806], ["O", 0.8179, 0.0101, 0.7004], ["O", 0.4772, 0.8124, 0.2289], ["O", 0.2798, 0.0058, 0.7464], ["O", 0.209, 0.2082, 0.7946], ["O", 0.7414, 0.7064, 0.746], ["O", 0.921, 0.5808, 0.4063], ["O", 0.3293, 0.665, 0.472], ["O", 0.4286, 0.8253, 0.5582], ["Al", 0.4347, 0.0151, 0.77], ["O", 0.4853, 0.8734, 0.4062], ["Al", 0.9064, 0.1647, 0.2757], ["O", 0.2396, 0.509, 0.7447], ["Nb", 0.0382, 0.7646, 0.4088], ["O", 0.0494, 0.7268, 0.7392], ["O", 0.4556, 0.9893, 0.3209], ["O", 0.8183, 0.6352, 0.5972], ["Al", 0.204, 0.8855, 0.5247], ["Al", 0.7997, 0.4678, 0.4502], ["O", 0.558, 0.0411, 0.7265], ["O", 0.2062, 0.3532, 0.4821], ["O", 0.4394, 0.5125, 0.6308], ["O", 0.263, 0.4622, 0.8332], ["Al", 0.1085, 0.1412, 0.2687], ["O", 0.7275, 0.2256, 0.7926], ["O", 0.002, 0.2684, 0.8531], ["Nb", 0.5243, 0.4946, 0.3997], ["O", 0.5041, 0.1262, 0.4178], ["O", 0.8476, 0.9612, 0.5207], ["O", 0.596, 0.6969, 0.5653], ["O", 0.7303, 0.2981, 0.4679], ["O", 0.5415, 0.864, 0.9031], ["Al", 0.6177, 0.832, 0.3889], ["Nb", 0.5941, 0.8641, 0.8342], ["O", 0.5544, 0.205, 0.6366], ["O", 0.6567, 0.4699, 0.4282], ["O", 0.6158, 0.8143, 0.4683], ["Nb", 0.9377, 0.6026, 0.7858], ["Nb", 0.6949, 0.156, 0.6126], ["O", 0.212, 0.5679, 0.3086], ["Al", 0.9482, 0.0111, 0.3722], ["Nb", 0.6158, 0.5585, 0.6135], ["O", 0.611, 0.6745, 0.3818], ["O", 0.1666, 0.7392, 0.5611], ["H", 0.4127, 0.7223, 0.2402], ["H", 0.4009, 0.0746, 0.243], ["H", 0.4994, 0.1039, 0.1983], ["H", 0.1931, 0.9972, 0.2795], ["H", 0.1421, 0.1418, 0.8171], ["H", 0.2767, 0.4136, 0.8598], ["H", 0.7395, 0.2633, 0.9044], ["H", 0.4824, 0.9001, 0.9085]]}, "structure_after_r2scan": {"lattice_angstrom": [[11.424, 0.0, 0.0], [-5.712, 9.894, 0.0], [0.0, 0.0, 26.716]], "sites_fractional": [["W", 0.1741, 0.6981, 0.0568], ["Se", 0.841, 0.365, 0.9947], ["Se", 0.8423, 0.3659, 0.1197], ["W", 0.3397, 0.0313, 0.0573], ["Se", 0.0074, 0.6986, 0.9943], ["Se", 0.0079, 0.6987, 0.1193], ["W", 0.1739, 0.1982, 0.0567], ["Se", 0.8406, 0.8651, 0.9943], ["Se", 0.8415, 0.8655, 0.1196], ["W", 0.3406, 0.5315, 0.0571], ["Se", 0.0076, 0.1981, 0.9938], ["Se", 0.008, 0.1988, 0.1191], ["W", 0.5082, 0.8653, 0.0573], ["Se", 0.1746, 0.5317, 0.9942], ["Se", 0.174, 0.5316, 0.1195], ["W", 0.5074, 0.3663, 0.0573], ["Se", 0.1744, 0.0317, 0.9942], ["Se", 0.1732, 0.0317, 0.1196], ["W", 0.6746, 0.6983, 0.0571], ["Se", 0.3411, 0.3654, 0.9944], ["Se", 0.3397, 0.3648, 0.1197], ["W", 0.8419, 0.0323, 0.0571], ["Se", 0.5078, 0.698, 0.9949], ["Se", 0.5077, 0.6978, 0.1194], ["W", 0.675, 0.1991, 0.0575], ["Se", 0.3416, 0.8659, 0.9947], ["Se", 0.3403, 0.8643, 0.1195], ["W", 0.8409, 0.5319, 0.057], ["Se", 0.507, 0.1988, 0.9954], ["Se", 0.5073, 0.1989, 0.1191], ["W", 0.0077, 0.8654, 0.0568], ["Se", 0.674, 0.5316, 0.9944], ["Se", 0.6749, 0.5323, 0.1198], ["W", 0.0081, 0.3649, 0.0568], ["Se", 0.6758, 0.0337, 0.9956], ["Se", 0.675, 0.0319, 0.12], ["O", 0.2783, 0.0625, 0.366], ["O", 0.3145, 0.2793, 0.5594], ["O", 0.7343, 0.1049, 0.2608], ["Nb", 0.7524, 0.1136, 0.7393], ["O", 0.4273, 0.7253, 0.6465], ["Al", 0.7901, 0.2129, 0.5041], ["Al", 0.7643, 0.988, 0.4685], ["O", 0.4613, 0.5511, 0.7238], ["Nb", 0.3061, 0.5247, 0.6771], ["Nb", 0.8994, 0.8546, 0.8364], ["Al", 0.0607, 0.2655, 0.4438], ["O", 0.9, 0.1768, 0.4698], ["O", 0.7492, 0.4709, 0.7685], ["O", 0.5026, 0.9656, 0.8221], ["O", 0.609, 0.8742, 0.3197], ["O", 0.0069, 0.4931, 0.8073], ["O", 0.0653, 0.1292, 0.5988], ["O", 0.7795, 0.2107, 0.6731], ["Al", 0.4956, 0.2816, 0.6768], ["Nb", 0.3879, 0.9658, 0.3859], ["O", 0.179, 0.5687, 0.6385], ["Nb", 0.565, 0.9626, 0.2737], ["O", 0.5054, 0.491, 0.8083], ["O", 0.8315, 0.2375, 0.567], ["Al", 0.3002, 0.2584, 0.4932], ["O", 0.1062, 0.4256, 0.4161], ["Nb", 0.8477, 0.8604, 0.7051], ["O", 0.6442, 0.0439, 0.4855], ["O", 0.9704, 0.3059, 0.321], ["O", 0.0226, 0.2028, 0.2316], ["O", 0.9714, 0.8717, 0.3824], ["O", 0.4604, 0.1471, 0.8065], ["O", 0.471, 0.5355, 0.4696], ["O", 0.9405, 0.9217, 0.7717], ["O", 0.1454, 0.0917, 0.4934], ["O", 0.7704, 0.6822, 0.5003], ["O", 0.4497, 0.7012, 0.8069], ["O", 0.0224, 0.9805, 0.8731], ["O", 0.6999, 0.7543, 0.6537], ["O", 0.2068, 0.2855, 0.3127], ["O", 0.3456, 0.2102, 0.6419], ["Nb", 0.4328, 0.1914, 0.575], ["Al", 0.3339, 0.162, 0.7757], ["O", 0.082, 0.1623, 0.3986], ["O", 0.2394, 0.8399, 0.66], ["Al", 0.5908, 0.7958, 0.6182], ["O", 0.7848, 0.96, 0.4032], ["Nb", 0.9011, 0.6753, 0.539], ["O", 0.7221, 0.8044, 0.8582], ["O", 0.7131, 0.9634, 0.7849], ["O", 0.4492, 0.2945, 0.7369], ["O", 0.9502, 0.0531, 0.3088], ["Nb", 0.0533, 0.3501, 0.8022], ["O", 0.0679, 0.8023, 0.477], ["O", 0.9266, 0.6971, 0.8377], ["Nb", 0.0202, 0.0203, 0.5439], ["Al", 0.1436, 0.8679, 0.7056], ["O", 0.3577, 0.2904, 0.4291], ["O", 0.2964, 0.0143, 0.5665], ["Nb", 0.4491, 0.8348, 0.4891], ["O", 0.5764, 0.4085, 0.5751], ["O", 0.6201, 0.4591, 0.6764], ["O", 0.4373, 0.2184, 0.501], ["O", 0.955, 0.236, 0.7506], ["Nb", 0.1482, 0.4194, 0.3435], ["O", 0.1973, 0.3465, 0.6614], ["O", 0.5757, 0.1547, 0.5494], ["Al", 0.3778, 0.5358, 0.7846], ["Al", 0.2299, 0.2557, 0.6171], ["O", 0.0148, 0.8938, 0.68], ["O", 0.0314, 0.8666, 0.5603], ["O", 0.6509, 0.9703, 0.611], ["Nb", 0.2916, 0.2284, 0.3652], ["O", 0.347, 0.9268, 0.4783], ["O", 0.331, 0.4743, 0.3861], ["Nb", 0.2705, 0.7406, 0.6136], ["O", 0.2116, 0.0821, 0.2616], ["O", 0.893, 0.5291, 0.5072], ["O", 0.2027, 0.8048, 0.3862], ["O", 0.467, 0.3635, 0.3451], ["Al", 0.5991, 0.1494, 0.836], ["O", 0.4787, 0.0812, 0.2339], ["Nb", 0.601, 0.5091, 0.7517], ["Al", 0.2899, 0.5017, 0.4487], ["O", 0.6455, 0.1948, 0.8961], ["Al", 0.6091, 0.6703, 0.5025], ["Al", 0.5506, 0.1628, 0.4803], ["O", 0.8233, 0.0026, 0.6975], ["O", 0.4887, 0.8311, 0.2231], ["O", 0.2795, 0.9915, 0.7455], ["O", 0.2099, 0.1834, 0.8017], ["O", 0.7374, 0.6925, 0.7471], ["O", 0.9171, 0.5803, 0.4069], ["O", 0.3256, 0.6607, 0.4724], ["O", 0.4222, 0.8191, 0.5575], ["Al", 0.4371, 0.0036, 0.7672], ["O", 0.4844, 0.869, 0.4058], ["Al", 0.9042, 0.1724, 0.2775], ["O", 0.2364, 0.5113, 0.7432], ["Nb", 0.0341, 0.7634, 0.4091], ["O", 0.0434, 0.7132, 0.7389], ["O", 0.448, 0.9826, 0.3207], ["O", 0.8169, 0.6244, 0.599], ["Al", 0.2039, 0.8818, 0.5233], ["Al", 0.7968, 0.4667, 0.4512], ["O", 0.5594, 0.0308, 0.723], ["O", 0.2043, 0.3467, 0.4834], ["O", 0.4345, 0.5014, 0.6306], ["O", 0.2482, 0.4306, 0.8293], ["Al", 0.1054, 0.1482, 0.2695], ["O", 0.7304, 0.2099, 0.7913], ["O", 0.9819, 0.2549, 0.8546], ["Nb", 0.521, 0.4932, 0.4003], ["O", 0.506, 0.1227, 0.4165], ["O", 0.8494, 0.9617, 0.5193], ["O", 0.5939, 0.6895, 0.5674], ["O", 0.7262, 0.2969, 0.4688], ["O", 0.5519, 0.8735, 0.9026], ["Al", 0.6143, 0.8331, 0.3834], ["Nb", 0.5893, 0.8496, 0.8349], ["O", 0.5528, 0.1982, 0.6367], ["O", 0.6556, 0.4723, 0.4287], ["O", 0.6136, 0.8125, 0.4733], ["Nb", 0.9288, 0.5912, 0.7855], ["Nb", 0.6921, 0.1479, 0.6131], ["O", 0.2072, 0.5704, 0.3127], ["Al", 0.944, 0.0098, 0.3721], ["Nb", 0.6125, 0.5496, 0.6148], ["O", 0.6039, 0.6737, 0.382], ["O", 0.1594, 0.7327, 0.559], ["H", 0.4279, 0.7356, 0.2283], ["H", 0.4036, 0.0902, 0.2467], ["H", 0.5014, 0.1227, 0.2008], ["H", 0.1734, 0.9858, 0.2617], ["H", 0.1459, 0.1176, 0.8251], ["H", 0.2629, 0.375, 0.8527], ["H", 0.7392, 0.2387, 0.9054], ["H", 0.5142, 0.9302, 0.9105]]}, "definitions": "The barrier for holes is the channel's valence edge less the insulator's, and that for electrons is the insulator's conduction edge less the channel's. By our own rule, the glass's valence edge passes over one filled level for every 20 anions, which in oxides usually puts it 0.2 to 0.7 eV under the highest, and with nitrogen can put it further. Its conduction edge passes over up to as many empty levels that are spread over fewer than ten atoms.", "run_times": ["r²SCAN and HSE06 on the channel in our DFT code, 2 runs (3 to 12 atoms): 24 to 45 s each on 16 vCPUs (AMD EPYC, Intel Xeon).", "melt, quench and vibrations of the glass with PET-MAD, 6 runs (108 atoms): 1,263 to 2,820 s each on 4 vCPUs (AMD EPYC, Intel Xeon).", "r²SCAN relaxation of the glass in our DFT code, 6 runs (108 atoms): 169 to 514 s each on 16 vCPUs (AMD EPYC, Intel Xeon).", "levels of the glass in our DFT code, once with HSE06 and twice with dielectric-dependent PBE0, 6 runs (108 atoms): 266 to 486 s each on 16 vCPUs (AMD EPYC, Intel Xeon).", "melt and quench of the film with PET-MAD, 16 runs (138 atoms): 1,612 to 2,773 s each on 4 vCPUs (AMD EPYC).", "relaxation of the sheet on the film with PET-MAD and D3, 16 runs (174 atoms): 408 to 718 s each on 4 vCPUs (AMD EPYC).", "r²SCAN+rVV10 relaxation of the stack in our DFT code, 16 runs (174 atoms): 78 to 182 s each on 16 vCPUs (AMD EPYC)."]}